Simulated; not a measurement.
{"formula": "ScBr3", "space_group": "R-3", "property": "refractive index and optical absorption", "method": {"name": "r²SCAN+rVV10 by independent particles, moved to HSE06's gap, without excitons, local fields, phonons or spin–orbit coupling", "program": "dft", "known_error": "In our tests on 54 crystals with direct gaps over 1.2 eV, it missed the refractive index measured below the gap by 3% on average, while Abbe numbers were about a quarter too high, and absorption near the edge was often only half the measured."}, "notes": ["Local fields would lower the index and the absorption most for light polarised perpendicular to its layers. In our tests on four layered semiconductors, that index less the one within the layers was 0.2 to 0.6 too high, so a large birefringence may be half the real one, and a small one many times too small or of the wrong sign.", "The onsets rest on HSE06's gap, which is too narrow in such halides, and leave out excitons, which lower a real edge and so take back part of that error. In our tests on five, that gap lay from 1.5 eV under the measured edge of absorption to 0.3 above it.", "Coordinates of k are in the reciprocal axes of the conventional cell.", "The remaining notes are on the crystal's structure and ground state.", "The gap of a halide in r²SCAN+rVV10 is typically 25 to 35% too narrow, by our tests."], "caution": "Some of these results are doubtful; see the notes after them.", "structure": {"cell": {"a": 6.655, "c": 18.726}, "sites": [["Sc", "6c", 0, 0, 0.1664], ["Br", "18f", 0.0007, 0.3504, 0.4187]], "relaxed_in": "r²SCAN+rVV10", "starting_structure": "a calculated one from the Materials Cloud three-dimensional crystals database, as copied in the data set Massive Atomic Diversity"}, "values": {"refractive_index_at_long_wavelengths": 1.99, "electronic_permittivity": 3.97, "refractive_index_at_589_nm": 2.06, "refractive_index_at_589_nm_by_polarisation": {"across c": 2.08, "along c": 2.03}, "birefringence_at_long_wavelengths": 0.042, "birefringence_at_589_nm": 0.051, "abbe_number": 19, "onset_of_direct_absorption_at_1_per_μm_eV": 4.39, "onset_above_band_gap_eV": 0.21, "onset_of_direct_absorption_at_10_per_μm_eV": 4.46, "direct_absorption_at_589_nm_per_μm": 0, "efficiency_of_an_ideal_solar_cell_0.5_μm_thick_by_direct_absorption_percent": 0.0}, "ground_state": {"method": "r²SCAN+rVV10", "program": "dft", "energy_above_hull_meV_per_atom": 0, "magnetic_order": "none"}, "notes_on_the_results": {"notes": ["Every transition is moved up by 0.93 eV, which makes the least direct gap 4.38 eV, as in HSE06. The band gap in HSE06 is 4.17 eV, and without phonons nothing is absorbed between the two.", "The transition across r²SCAN+rVV10's least direct gap, at the zone-boundary point k = (0.5, 0, 0.5), is forbidden or nearly so: its Kane energy 2|p|²/m is under 0.01 eV. The first transition at that point whose mean Kane energy is 1 eV or more lies 1.83 eV higher. But absorption is strong just above that gap, so the transition across the least direct gap doesn't describe the edge.", "The polarisations' onsets lie close together: their spread, from where one reaches 1 per μm to where all do, is 0.04 eV.", "Up to 11 eV, the mean ε₂, smoothed, has peaks of 5.6 at 5.1 eV and 5.5 at 6.3 eV.", "Spin–orbit coupling, which is left out, narrows the least direct gap by 0.08 eV, and may move the onsets by as much."]}, "run_times": {"this_property": ["HSE06 single point with band energies (8 atoms, 25 k-points, bands at 3 k-points): 10 s on 16 vCPUs (AMD EPYC).", "r²SCAN+rVV10 single point with independent-particle optics, 2 runs (8 atoms, 81 k-points): 11 s (1 k-point for the optics, 29 empty bands) and 1.9 min (53 empty bands) on 4 vCPUs (AMD EPYC).", "Together these used 11 vCPU-minutes."]}}